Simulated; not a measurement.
{"formula": "Y2GaSi3", "space_group": "Imm2", "property": "Bader charges", "method": {"name": "r²SCAN, with Bader's analysis of the density", "program": "our DFT code", "known_error": "In our tests on over 100 crystals, our DFT code's and VASP's mean charges of an element differed by 0.01 e in the median, and by about 0.3 e at most, in perchlorates, where our DFT code's match a calculation with all the electrons."}, "notes": ["Sites are numbered by element in the order of the structure's list, and are given only where an element's atoms differ by 0.05 e or more.", "A Bader charge is not an oxidation state: in a salt it's usually smaller, and in an alloy it also counts how the atoms share the space.", "Our own script averages the atoms' charges, and gives any maximum of the density on a bond between two like atoms of a non-metal or metalloid to those atoms.", "Electrons between the atoms, as in an electride, count as an atom's unless the density has a maximum there."], "values": {"mean_charges_e": {"Y": 1.61, "Ga": -0.66, "Si": -0.85}, "charges_of_unlike_sites_e": {"Si1": -0.87, "Si2": -0.81, "Si3": -0.87}, "mean_basin_volumes_Å3": {"Y": 16.1, "Ga": 20.7, "Si": 21.4}}, "structure": {"cell": {"a": 4.067, "b": 4.176, "c": 13.783}, "sites": [["Y", "2a", 0, 0, 0], ["Y", "2b", 0, 0.5, 0.2406], ["Ga", "2a", 0, 0, 0.4122], ["Si", "2a", 0, 0, 0.5822], ["Si", "2b", 0, 0.5, 0.6587], ["Si", "2b", 0, 0.5, 0.8254]], "relaxed_in": "r²SCAN", "starting_structure": "a calculated one from the Alexandria database"}, "ground_state": {"method": "r²SCAN", "program": "our DFT code", "energy_above_hull_meV_per_atom": 42, "magnetic_order": "none"}, "run_times": {"this_property": ["Our DFT code, r²SCAN single point with Bader charges (6 atoms, 768 k-points): 26 s on 4 vCPUs (AMD EPYC)."]}}